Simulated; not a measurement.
{"molecule": "SiH2(NHtBu)2", "what": "The cross section and rate for the ionisation of bis(tert-butylamino)silane (BTBAS) by electrons, with its polarisability, in the gas", "formula": "C8H22N2Si", "ligands": {"NHtBu": "tert-butylamido"}, "about": "Each species is calculated as one molecule in vacuum, in its lowest form found. Molecules are chosen to fill series, and some have never been made.", "series": ["The ions of SiH2X2, in the gas", "The ions of SiHₙ(NHtBu)2, in the gas", "The ions of SiH₄₋ₙ(NHtBu)ₙ, in the gas", "The ions of SiH2(NHtBu)ₙ, in the gas"], "method": {"structure": "The lowest form found of the neutral, a singlet, from starts that the learned potential OrbMol-v2 proposed. It was relaxed in ωB97X-D3(BJ), in PySCF.", "cross_section": "The binary-encounter-Bethe (BEB) model of Kim and Rudd (Phys. Rev. A 50, 3954), a formula with no fitted constant, on the binding and kinetic energies of Hartree–Fock orbitals from PySCF 2.15.1. Those are in def2-TZVP. The level with the largest share (96%) of the orbital that ωB97X-D3(BJ)'s ion lacks is moved to ωB97M-V's vertical ionisation energy, as is any that lies above that, and the others keep Hartree–Fock's energies, which are often too deep. The rates depend strongly on those levels, so they're rougher than the peak. It's the total over all the ions that a collision gives, but leaves out excitation followed by autoionisation. Orbitals of like energies are listed together. Atoms beyond Ne have that basis uncontracted, and SBKJC core potentials, after Huo and Kim (Chem. Phys. Lett. 319, 576). Ionisation from those cores is left out.", "on_G₀W₀'s_levels": "The same sum, on ωB97X-D3(BJ)'s orbitals in that basis, with their binding energies from PySCF's G₀W₀ (density-fitted, by analytic continuation), and with no level moved. Each estimates a band of the photoelectron spectrum, without spin–orbit coupling, though beyond about 20 eV a real band often breaks up into satellites. Levels that DFT puts deeper than 40 eV only keep DFT's energies, and are marked so. A level's make-up is Löwdin's, in the free atoms' orbitals.", "dipole_and_polarisability": "ωB97M-V without its VV10 term, in PySCF, with all electrons in x2c-TZVPPall and diffuse functions. The polarisability is the electronic part alone, from the dipole in small static fields."}, "checks_against_measurements": ["On 13 measured peak cross sections of main-group molecules (etchants, CO2 and halides of Si, Ga, Ge and Sn), BEB on Hartree–Fock's levels is off by a mean of 1.54 Å² (20.6%), and it misses the limits that were set beforehand (20% in values, 50% in their differences, and 85% of those with the right sign). Its mean signed error is -9.8%, and its largest is 3.71 Å². Its differences between related molecules are 38% off, and 10 of the 11 that are clearly not zero have the right sign. On those 13, BEB on G₀W₀'s levels is off by 22.7%, and misses the limits too. On 7 more (alcohols, oxides of nitrogen and C2H2), which are too few to judge, the two are off by 12.5% and 20.6%, or 16.1% and 19.5% with a rough value for SiMe4.", "The rates, and the cross sections away from the peak, aren't checked.", "On 240 measured photoelectron bands up to 20 eV, of 50 small closed-shell molecules with no metal (matched in order), G₀W₀ is off by a mean of 0.24 eV (1.6%) and at most 1.0 eV, which passes the limit of 3% that was set beforehand. On 58 measured first bands of closed shells, many with heavy atoms, G₀W₀ is off by a mean of 0.15 eV (1.3%) and at most 0.5 eV, which passes the limit of 3% that was set beforehand. Radicals' aren't checked.", "On 16 measured polarisabilities (of hydrides, halides, three metallocenes and OsO4), ωB97M-V is off by a mean of 0.31 Å³ (3.6%), which passes the limit of 6% that was set beforehand, as do its trends. It had no case like this one, so this counts as unchecked."], "vertical_ionisation_energy_eV": {"ωB97M-V": 8.42, "PBE0-D3(BJ)": 7.99, "r²SCAN-D4": 7.75, "B2GP-PLYP-D3(BJ)": 8.22}, "Hartree–Fock_orbitals_[binding_eV,kinetic_eV,electrons]": [[9.7, 43.5, 2, "moved to the ionisation energy"], [10.2, 42.0, 2], [12.2, 25.5, 2], [12.5, 33.3, 4], [13.0, 33.3, 4], [13.2, 33.0, 2], [13.8, 32.8, 2], [13.9, 28.4, 4], [14.2, 30.1, 4], [14.7, 27.1, 4], [15.1, 25.5, 2], [15.4, 27.9, 2], [16.0, 25.3, 2], [16.4, 26.7, 4], [16.9, 29.4, 2], [17.4, 28.8, 4], [18.9, 27.9, 2], [20.4, 37.3, 2], [20.9, 33.1, 2], [25.3, 34.6, 8], [27.9, 40.3, 4], [32.1, 43.2, 4], [305.4, 435.9, 16], [422.3, 601.8, 4]], "BEB_cross_section_Å²": {"10 eV": 0.262, "12 eV": 0.786, "15 eV": 2.87, "20 eV": 9.14, "30 eV": 18.8, "50 eV": 27.0, "70 eV": 28.9, "100 eV": 28.2, "200 eV": 22.4, "500 eV": 13.1, "1000 eV": 7.92}, "its_peak": {"eV": 76, "Å²": 28.9}, "BEB_rate_coefficient_for_Maxwellian_electrons_m³_per_s": {"kT = 2 eV": {"value": 5.6e-16, "with_the_methods'_highest_and_lowest_ionisation_energies": [5.6e-16, 7.2e-16]}, "kT = 3 eV": {"value": 4.7e-15, "with_the_methods'_highest_and_lowest_ionisation_energies": [4.7e-15, 5.3e-15]}, "kT = 5 eV": {"value": 3.3e-14, "with_the_methods'_highest_and_lowest_ionisation_energies": [3.3e-14, 3.5e-14]}, "kT = 10 eV": {"value": 1.8e-13, "with_the_methods'_highest_and_lowest_ionisation_energies": [1.8e-13, 1.9e-13]}}, "on_G₀W₀'s_levels": {"G₀W₀_levels_[binding_eV,kinetic_eV,electrons,make-up]": [[8.6, 44.6, 2, "74% N 2p"], [9.1, 43.0, 2, "73% N 2p"], [11.5, 26.0, 2, "46% H 1s, 27% C 2p"], [11.7, 33.9, 4, "57% C 2p, 23% H 1s"], [12.1, 34.0, 4, "62% C 2p, 27% H 1s"], [12.3, 33.4, 2, "38% C 2p, 30% H 1s"], [13.0, 30.5, 6, "51% C 2p, 37% H 1s"], [13.4, 31.2, 4, "49% C 2p, 37% H 1s"], [13.9, 27.7, 4, "57% C 2p, 34% H 1s"], [14.1, 26.3, 2, "39% C 2p, 36% H 1s"], [14.4, 28.3, 2, "50% C 2p, 29% H 1s"], [15.1, 26.7, 4, "62% C 2p, 28% H 1s"], [15.3, 26.9, 2, "61% C 2p, 25% H 1s"], [15.6, 30.1, 2, "49% C 2p, 22% N 2p"], [16.1, 29.2, 4, "50% C 2p, 22% H 1s"], [17.3, 29.2, 2, "38% N 2p, 26% H 1s"], [18.4, 38.2, 2, "26% H 1s, 23% C 2p"], [18.8, 32.7, 2, "26% N 2p, 23% H 1s"], [22.3, 35.3, 8, "47% C 2s, 32% H 1s"], [24.2, 41.3, 4, "35% C 2s, 21% N 2s"], [27.4, 43.5, 4, "36% N 2s, 32% C 2s"], [279.5, 435.5, 16, "99% C 1s", "DFT's"], [391.2, 601.3, 4, "100% N 1s", "DFT's"]], "BEB_cross_section_Å²": {"10 eV": 0.336, "12 eV": 1.03, "15 eV": 4.24, "20 eV": 11.7, "30 eV": 22.5, "50 eV": 31.0, "70 eV": 32.7, "100 eV": 31.6, "200 eV": 24.8, "500 eV": 14.4, "1000 eV": 8.68}, "its_peak": {"eV": 72, "Å²": 32.7}, "BEB_rate_coefficient_for_Maxwellian_electrons_m³_per_s": {"kT = 2 eV": 7.5e-16, "kT = 3 eV": 6.2e-15, "kT = 5 eV": 4.2e-14, "kT = 10 eV": 2.2e-13}, "agreement": "Its first level, at 8.62 eV, is 2% above ωB97M-V's vertical ionisation energy. Its peak is 13% above that on Hartree–Fock's levels, and its rate at kT = 3 eV is 33% above theirs."}, "in_ωB97M-V": {"dipole_moment_D": 1.25, "mean_polarisability_Å³": 21.2}, "atoms_in_ωB97X-D3(BJ)_Å": "Si 0.000 0.000 0.000; H 0.109 -1.472 -0.178; H -1.067 0.550 -0.884; C -0.685 2.566 1.656; C -0.970 1.261 2.407; C -2.489 1.061 2.529; C -0.341 1.325 3.806; N -0.375 0.137 1.673; H -1.115 3.420 2.203; H 0.396 2.730 1.547; H -1.137 2.553 0.652; H -2.714 0.119 3.056; H -2.962 1.885 3.089; H -2.948 1.009 1.529; H -0.775 2.145 4.401; H 0.746 1.483 3.732; H -0.513 0.383 4.351; H -0.485 -0.741 2.161; C 3.076 1.705 1.017; C 2.788 0.691 -0.103; C 3.017 -0.729 0.425; C 3.720 0.954 -1.293; N 1.399 0.812 -0.566; H 2.883 2.732 0.667; H 2.426 1.507 1.882; H 4.126 1.649 1.348; H 2.363 -0.940 1.286; H 2.811 -1.475 -0.358; H 4.060 -0.849 0.757; H 3.553 1.966 -1.699; H 3.530 0.227 -2.097; H 4.777 0.882 -0.993; H 1.240 1.641 -1.119", "run_times": ["ωB97X-D3(BJ) relaxations of a neutral species, with its vibrations, and its single points in four functionals and with spin–orbit coupling, and its ions at that structure, its Hartree–Fock orbitals and its dipole in small fields, in PySCF (33 atoms): 1,898 s on 16 vCPUs (AMD EPYC).", "ωB97X-D3(BJ) single points of a neutral and its cation, with the neutral's Hartree–Fock orbitals and G0W0 levels, in PySCF (33 atoms): 396 s on 16 vCPUs (AMD EPYC)."]}